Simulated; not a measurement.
{"series": "Capture at the (-1/-2) level of Li_Zn in crystalline InGaZnO₄, with Ga and Zn ordered in rows, alone and with a neighbouring defect", "what_changes": "the neighbour", "about": "These values are gathered from the members' own records, and the series may have further members that aren't given here. A pair of members is compared in the methods that have both. The methods disagree on it if two put it in opposite orders, each by more than any stated margin, and it's otherwise too close to tell if one is within that margin. Signs are counted likewise. A percentage is null where the mean size is within the margin. Agreement between methods doesn't show that they're right.", "quantities": [{"quantity": "the level above the valence band, in eV", "methods_and_checks": ["DFT, in supercells of 120 to 224 sites, with the screened hybrid HSE06, r²SCAN with 1/ε∞ of exact exchange (DD-r²SCAN), the middle-range hybrid HISS and plain r²SCAN. Each has its own band edges and its own curves, along the line between the two charges' minima. A small v is a vacancy. HSE06's levels passed their lab check, missing 55 measured ones, mostly in Si, Ge and GaN, by 0.13 eV on average (10% of the gap), while HISS's and r²SCAN's failed it. HSE06's differences within a host missed by 0.14 eV, nearly their own mean size, its only three in oxides were about 0.4 eV too shallow, and no gate oxide or silicon nitride was checked."], "members": [{"member": "Li_Zn–v_Ga", "note": "-2 is never the stable charge.", "HSE06": 2.29, "DD-r²SCAN": 2.85, "HISS": 2.79, "r²SCAN": 1.31}, {"member": "Li_Zn–Li_Zn", "note": "Its own record has further notes.", "HSE06": 1.25, "DD-r²SCAN": 1.94, "HISS": 1.84}, {"member": "Li_Zn–N_O", "note": "It lies on site 3 of O's 4 kinds (2 Ga and 2 Zn at a mean 2.03 Å in the crystal). Its own record has further notes. It's outside the gap in r²SCAN.", "HSE06": 2.89, "DD-r²SCAN": 3.64, "HISS": 3.6, "r²SCAN": 2.0}, {"member": "Li_Zn–F_i", "note": "Its own record has further notes.", "HSE06": 1.53, "DD-r²SCAN": 2.15, "HISS": 2.02, "r²SCAN": 0.75}, {"member": "Li_Zn–Zn_Ga", "note": "Its own record has further notes.", "HSE06": 1.24, "DD-r²SCAN": 1.94, "HISS": 1.85}]}, {"quantity": "the mean of the two charges' relaxation energies, in eV", "methods_and_checks": ["DFT, in supercells of 120 to 224 sites, with the screened hybrid HSE06, r²SCAN with 1/ε∞ of exact exchange (DD-r²SCAN), the middle-range hybrid HISS and plain r²SCAN. Each has its own band edges and its own curves, along the line between the two charges' minima. A small v is a vacancy. These missed their lab check: 20 in HSE06, mostly in GaN, were too large by 0.17 eV on average (53% of their mean), as an offset and not a factor, though changes within a host were good to 28%."], "members": [{"member": "Li_Zn–v_Ga", "note": "-2 is never the stable charge.", "HSE06": 1.44, "DD-r²SCAN": 1.5, "HISS": 1.58, "r²SCAN": 1.06}, {"member": "Li_Zn–Li_Zn", "note": "Its own record has further notes. HSE06's, DD-r²SCAN's and r²SCAN's rest on an extended curve.", "HSE06": 1.47, "DD-r²SCAN": 1.66, "HISS": 1.71}, {"member": "Li_Zn–N_O", "note": "It lies on site 3 of O's 4 kinds (2 Ga and 2 Zn at a mean 2.03 Å in the crystal). Its own record has further notes.", "HSE06": 1.39, "DD-r²SCAN": 1.47, "HISS": 1.53, "r²SCAN": 1.21}, {"member": "Li_Zn–F_i", "note": "Its own record has further notes. r²SCAN's rests on an extended curve.", "HSE06": 1.31, "DD-r²SCAN": 1.43, "HISS": 1.51, "r²SCAN": 0.82}, {"member": "Li_Zn–Zn_Ga", "note": "Its own record has further notes. r²SCAN's rests on an extended curve.", "HSE06": 1.27, "DD-r²SCAN": 1.46, "HISS": 1.58, "r²SCAN": 1.12}]}, {"quantity": "the classical barrier to capturing an electron, in eV, where the level is in the gap and the curves give one under 2.5", "methods_and_checks": ["DFT, in supercells of 120 to 224 sites, with the screened hybrid HSE06, r²SCAN with 1/ε∞ of exact exchange (DD-r²SCAN), the middle-range hybrid HISS and plain r²SCAN. Each has its own band edges and its own curves, along the line between the two charges' minima. A small v is a vacancy. These missed their lab check: half of 16 in HSE06 were 0.12 to 2.3 eV where the measured activation energy is under 0.09, so a high one doesn't show that the real capture is slow."], "members": [{"member": "Li_Zn–v_Ga", "note": "-2 is never the stable charge.", "DD-r²SCAN": 0.02, "HISS": 0.02}, {"member": "Li_Zn–Li_Zn", "note": "Its own record has further notes.", "HSE06": 0.01, "DD-r²SCAN": 0.05, "HISS": 0.04, "r²SCAN": 0.0}, {"member": "Li_Zn–N_O", "note": "It lies on site 3 of O's 4 kinds (2 Ga and 2 Zn at a mean 2.03 Å in the crystal). Its own record has further notes."}, {"member": "Li_Zn–F_i", "note": "Its own record has further notes.", "HSE06": 0.0, "DD-r²SCAN": 0.02, "HISS": 0.02, "r²SCAN": 0.0}, {"member": "Li_Zn–Zn_Ga", "note": "Its own record has further notes.", "HSE06": 0.01, "DD-r²SCAN": 0.05, "HISS": 0.04, "r²SCAN": 0.0}]}, {"quantity": "the classical barrier to capturing a hole, in eV, where the level is in the gap and the curves give one under 2.5", "methods_and_checks": ["DFT, in supercells of 120 to 224 sites, with the screened hybrid HSE06, r²SCAN with 1/ε∞ of exact exchange (DD-r²SCAN), the middle-range hybrid HISS and plain r²SCAN. Each has its own band edges and its own curves, along the line between the two charges' minima. A small v is a vacancy. These missed their lab check: half of 16 in HSE06 were 0.12 to 2.3 eV where the measured activation energy is under 0.09, so a high one doesn't show that the real capture is slow."], "members": [{"member": "Li_Zn–v_Ga", "note": "-2 is never the stable charge. HSE06's, DD-r²SCAN's, HISS's and r²SCAN's rest on an extended curve."}, {"member": "Li_Zn–Li_Zn", "note": "Its own record has further notes. HSE06's, DD-r²SCAN's, HISS's and r²SCAN's rest on an extended curve.", "HSE06": 0.0, "DD-r²SCAN": 0.03, "HISS": 0.0}, {"member": "Li_Zn–N_O", "note": "It lies on site 3 of O's 4 kinds (2 Ga and 2 Zn at a mean 2.03 Å in the crystal). Its own record has further notes. HSE06's rests on an extended curve."}, {"member": "Li_Zn–F_i", "note": "Its own record has further notes. HSE06's, HISS's and r²SCAN's rest on an extended curve.", "r²SCAN": 0.02}, {"member": "Li_Zn–Zn_Ga", "note": "Its own record has further notes. HSE06's, DD-r²SCAN's, HISS's and r²SCAN's rest on an extended curve.", "HSE06": 0.01, "DD-r²SCAN": 0.03, "HISS": 0.01}]}]}